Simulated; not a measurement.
{"formula": "YNbO4", "space_group": "I4_1/a", "property": "point defect", "of": {"defect": "Y on Nb's site"}, "method": {"name": "HSE06 supercell at one k-point, with the atoms held where r²SCAN left them after a search in PBEsol, and corrected for its size", "program": "VASP 6.6.1, with our DFT code for the band gap and the permittivities, and pydefect 0.10.1 for the correction", "known_error": "This sort of defect wasn't checked systematically, but donors' levels deeper than 0.1 eV were 0.3 eV from measured ones on average, and anion vacancies' 0.5 eV."}, "notes": ["Charges from +2 to −2 were calculated, in a supercell of 60 atoms whose images lie 9.9 Å apart. There, at one mean-value k-point, away from Γ, VASP relaxed 13 defect structures with PBEsol, and then, with r²SCAN, the best at each charge that the defect held. A relaxation stops, often at its first step in the second functional, once it is predicted to gain under 4 meV more in the first or 8 meV in the second, and that gain is counted. One that runs out of steps may have up to 50 meV left. The size correction (after Kumagai and Oba) uses a static permittivity of 14 to 21 by axis.", "This Y has no valence electron left to give once the defect's charge is −2, so at 0 the further holes are on the host's atoms, some of which may have formed a new bond. Only the nearest neighbours are listed, so longer bonds may be left out.", "In such a compound of Nb, HSE06's gap may be too wide as well as too narrow, and the levels' depths err with it.", "The remaining notes are on the crystal's structure and ground state.", "A measured crystal that otherwise matches it is reported with a distortion to a lower symmetry, which the calculated one lacks.", "In a wide-gap oxide of Ti, V, Nb, Ta, Mo or W, the gap in r²SCAN is typically 0 to 15% below the measured edge of absorption, by our tests."], "caution": "Some of these results are doubtful; see the notes after them.", "values": {"host_band_gap_eV": 5.46, "stable_charges": [1, 0, -2], "transition_levels": [{"charges": "+1/0", "above_valence_band_eV": 0.98, "below_conduction_band_eV": 4.47}, {"charges": "0/-2", "above_valence_band_eV": 1.21, "below_conduction_band_eV": 4.25}]}, "structure": {"origin_choice": 2, "cell": {"a": 5.198, "c": 10.983}, "sites": [["Y", "4a", 0, 0.25, 0.125], ["Nb", "4b", 0, 0.25, 0.625], ["O", "16f", 0.1774, 0, 0.2853]], "relaxed_in": "r²SCAN", "starting_structure": "a calculated one from the Materials Project"}, "ground_state": {"method": "r²SCAN", "program": "our DFT code", "energy_above_hull_meV_per_atom": 0, "magnetic_order": "none"}, "notes_on_the_results": {"notes": ["VASP then ran HSE06 on four of the defect's structures and on the perfect cell, with the atoms held. Those are the states that were stable in r²SCAN or might become so, and the hybrid hasn't tested any other charge. The valence-band top is the perfect cell's highest level, moved by r²SCAN's step from its k-point to the true top, and the gap of 5.5 eV is HSE06's by our DFT code.", "As the Fermi level rises through the gap, the defect's charge goes from +1 to 0, then −2. (+1/0) lies 0.98 eV above the valence-band top and 4.47 eV below the conduction-band bottom. (0/−2) lies 1.21 eV above the valence-band top and 4.25 eV below the conduction-band bottom. It takes more than one electron at once (negative U), and there the charge −1 lies 0.15 eV higher.", "Counting from the valence-band top, the study from r²SCAN's energies, in the same gap, has (+1/−1) at 1.05 eV; (−1/−2) at 1.18 eV.", "At a charge of −2, it has 4 O at 2.16 Å, where Nb had 4 O at 1.87 Å. At a charge of 0, it has 6 O at 2.10 to 2.47 Å, where Nb had 4 O at 1.87 Å, and lies 0.3 Å off the site, and one O atom has moved 1.1 Å off its site. At a charge of +1, with one unpaired electron and 83% of the atoms' spin on two O, it has 6 O at 2.15 to 2.46 Å, where Nb had 4 O at 1.87 Å, and lies 0.3 Å off the site, and one O atom has moved 1.1 Å off its site.", "At a charge of 0, HSE06 leaves a force of 1.2 eV/Å, net of any in the perfect cell, on an atom, so that state might gain up to some tenths of an eV by relaxing.", "Another form of this crystal is 3 meV per atom lower, so this one may be unstable to a distortion that this supercell can't hold."]}, "run_times": {"this_property": ["Our DFT code, r²SCAN single point (12 atoms, 75 k-points): 5 s on 4 vCPUs (AMD EPYC).", "Our DFT code, HSE06 single point with band energies (12 atoms, 32 k-points, bands at 3 k-points): 29 s on 16 vCPUs (AMD EPYC).", "Our DFT code, r²SCAN single point with band energies (12 atoms, 128 k-points, bands at 4 k-points): 8 s on 4 vCPUs (AMD EPYC).", "Our DFT code, r²SCAN DFPT Γ-point phonons, permittivity and Born charges with their ground state (12 atoms, 75 k-points, further k-points of its own for the field's response): 14 s on 16 vCPUs (AMD EPYC).", "pydefect, finite-size charge corrections, 17 runs: 2 to 3 s each on 4 vCPUs (AMD EPYC), summing to 41 s.", "Its runs, timed or not, include those on the perfect crystal, and the semilocal search for the defect's structures."]}}